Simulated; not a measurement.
{"formula": "K3Mo2Br9", "space_group": "P6_3/m", "property": "surface energy and band edges", "of": {"face": "(1 0 -1 0)", "termination": "half a plane of KBr, with Br at 0.72 Å beneath it as cut"}, "method": {"name": "r²SCAN+U+rVV10 (U = 2.7 eV on Mo) on a slab, with HSE06 for the band edges that are marked so", "program": "dft", "known_error": "Magnets with a gap are untested, and on ten faces of other crystals ionisation energies were on average 0.8 eV too low in r²SCAN and 0.4 eV off in HSE06, and up to 1.7 and 1.1 too low. No slab in those tests had a U."}, "notes": ["The slab was started in the crystal's magnetic order, and no other was tried at the face.", "The moments are sizes, for each element's outermost atoms, however deep those lie. Each is within a sphere whose radius is about 0.4 of its atom's shortest bond, so a change in that bond at the face changes the value by that alone.", "The cut leaves half of one plane on each side, and a face that ends in a whole plane can have very different values.", "With a U, the d or f electrons at a face may have several states, and no other was sought.", "The slab is bare and stoichiometric. A learned potential (PET-OMat) chose its cut and starting positions, from which r²SCAN+U+rVV10 relaxed it, with its middle held. A reconstruction may have been missed.", "The remaining notes are on the crystal's structure and ground state.", "r²SCAN+U+rVV10 can choose the wrong magnetic order, or give one to a crystal that really has none."], "caution": "Some of these results are doubtful; see the notes after them.", "structure": {"cell": {"a": 7.373, "c": 18.609}, "sites": [["K", "2a", 0, 0, 0.25], ["K", "4f", "1/3", "2/3", 0.0567], ["Mo", "4f", "1/3", "2/3", 0.6623], ["Br", "6h", -0.0044, 0.4497, 0.25], ["Br", "12i", 0.1146, 0.3366, 0.5868]], "relaxed_in": "r²SCAN+U+rVV10 (U = 2.7 eV on Mo)", "starting_structure": "a measured one from the Crystallography Open Database", "slab": {"atoms": 112, "thickness_A": 25.5, "surface_cell": {"a": 7.37, "b": 18.61, "gamma": 90.0}}}, "values": {"surface_energy_J_per_m2": 0.16, "ionisation_energy_eV": 6.16, "electron_affinity_eV": 3.06, "ionisation_energy_hse06_eV": 6.03, "electron_affinity_hse06_eV": 2.74, "gap_at_face_eV": 3.09, "tensile_surface_stress_averaged_over_directions_N_per_m": -0.1, "outer_atoms_move_out_from_slab_middle_A": {"Br": -0.02, "K": -0.48}, "moment_within_spheres_of_topmost_atoms_μB": {"Mo": 2.22}, "their_moment_within_spheres_in_the_crystal_μB": {"Mo": 2.23}}, "ground_state": {"method": "r²SCAN+U+rVV10", "program": "dft", "energy_above_hull_meV_per_atom": 0, "magnetic_order": "antiferromagnetic"}, "notes_on_the_results": {"notes": ["Those differ slightly, which adds to the error of any difference between the runs, and can by itself fail a check.", "The cut breaks 11.7 K–Br (3.33 to 4.12 Å) bonds per nm², besides 2.9 K–Br (4.21 Å) contacts, for the two new faces together.", "The remaining notes are on the crystal's structure and ground state.", "A U works against bonds between atoms of Mo or W, and favours moments in their place. In this crystal, atoms of Mo or W have moments, and their polyhedra share edges or faces. Not all such neighbours really bond. But if these do, their moments, their couplings and the gap may be false, and a form with shorter bonds may be more stable.", "The gap in r²SCAN+U+rVV10 may be too narrow, but a U on Mo or W can also open a gap in a crystal that is really a metal."]}, "run_times": {"this_property": ["The learned potential PET-OMat, first guess at the structure, which DFT may not use (56 atoms): 9 s on 4 vCPUs (AMD EPYC).", "The learned potential PET-OMat, screening and relaxations of candidate slabs, 5 runs: from 12 s (at most 96 atoms) to 11 min (at most 200 atoms, 7 faces) on 16 vCPUs, summing to 19 min.", "r²SCAN+U+rVV10 relaxation in a fixed cell, 5 runs (spin-polarised, cell with vacuum): from 76 s (56 atoms, 6 k-points, 6 steps) to 5.0 min (112 atoms, 3 k-points, 4 steps) on 16 vCPUs (Intel Xeon), summing to 15 min.", "r²SCAN+U+rVV10 relaxation in a fixed cell (168 atoms, 2 k-points, spin-polarised, cell with vacuum, 6 steps): 6.5 min on 32 vCPUs (Intel Xeon).", "r²SCAN+U+rVV10 single point, 12 runs (spin-polarised): from 32 s (56 atoms, 2 k-points, cell with vacuum) to 6.0 min (168 atoms, 2 k-points, cell with vacuum) on 16 vCPUs, summing to 25 min.", "r²SCAN+U+rVV10 single point with band energies, 5 runs (spin-polarised): from 24 s (56 atoms, 4 k-points, bands at 1 k-point) to 13 min (168 atoms, 2 k-points, bands at 10 k-points, cell with vacuum) on 16 vCPUs, summing to 31 min.", "HSE06 single point with band energies (56 atoms, 4 k-points, bands at 1 k-point, spin-polarised): 2.1 min on 32 vCPUs (AMD EPYC).", "PBEsol+U single point (56 atoms, 2 k-points, spin-polarised): 31 s on 4 vCPUs (AMD EPYC).", "HSE06 single point (56 atoms, 4 k-points, spin-polarised): 21 min on 32 vCPUs (AMD EPYC).", "HSE06 single point, 3 runs (spin-polarised, cell with vacuum): from 3.3 min (56 atoms, 2 k-points) to 10 min (112 atoms, 1 k-point) on 16 vCPUs (Intel Xeon), summing to 18 min.", "Together these used 44 vCPU-hours.", "These runs were for 3 cuts of its faces together."]}}